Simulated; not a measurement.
{"formula": "Pt3Sn2", "space_group": "Cmcm", "property": "electric field gradients and quadrupole couplings", "method": {"name": "r²SCAN", "program": "dft", "known_error": "These runs use's own PAW data, which differ from the ground state's."}, "notes": ["The gradients are for atoms at rest. Vzz is the tensor's principal value of largest size. A site's number counts its element's sites in the structure's order.", "Spin–orbit coupling is left out, which can move the gradients at and beside Pt and Sn. In our tests it moved some heavy elements' by next to nothing, and Bi's in Bi₂Se₃ by over half."], "caution": "Some of these results are doubtful; see the notes after them.", "structure": {"cell": {"a": 3.832, "b": 12.576, "c": 7.839}, "sites": [["Pt", "4c", 0, 0.4699, 0.25], ["Pt", "8f", 0, 0.3429, 0.5592], ["Sn", "4a", 0, 0, 0], ["Sn", "4c", 0, 0.2536, 0.25]], "relaxed_in": "r²SCAN", "starting_structure": "a calculated one from the Alexandria database"}, "values": {"sites": {"Pt1": {"Vzz_1e21_V_per_m2": 20.3, "asymmetry": 0.78, "Vzz_axis": "along a"}, "Pt2": {"Vzz_1e21_V_per_m2": 15.6, "asymmetry": 0.69, "Vzz_axis": "along a"}, "Sn1": {"Vzz_1e21_V_per_m2": -8.93, "asymmetry": 0.21}, "Sn2": {"Vzz_1e21_V_per_m2": -12.3, "asymmetry": 0.27}}}, "ground_state": {"method": "r²SCAN", "program": "dft", "energy_above_hull_meV_per_atom": 24, "magnetic_order": "none"}, "notes_on_the_results": {"notes": ["By Löwdin's projections in the DFT code, Pt1's d orbitals hold 9.10 electrons, and dxy + dx²−y² − (dxz + dyz)/2 − dz² is −0.05, with z along the axis of Vzz; Pt2's d orbitals hold 9.09 electrons, and dxy + dx²−y² − (dxz + dyz)/2 − dz² is −0.03, with z along the axis of Vzz. These counts move charge from anions to cations, so they compare only between sites with like neighbours, and to about 0.03 electron. A positive imbalance makes Vzz more positive, but uneven p orbitals, which aren't counted, often outweigh it.", "The gradient at Pt1 and Pt2 is what is left of large parts that cancel.", "At Sn1 and Sn2, a coarser mesh of k-points may change the gradient by up to a quarter, or by 0.04 × 10²¹ V/m² where it is small.", "We haven't compared a gradient at Pt1 and Pt2 with measurement, so the known error doesn't cover it."]}, "run_times": {"this_property": ["r²SCAN single point with electric field gradients (10 atoms, 2,058 k-points): 81 s on 4 vCPUs (Intel Xeon).", "r²SCAN single point with electric field gradients on a coarser k-mesh as a check (10 atoms, 1,120 k-points): 72 s on 4 vCPUs (Intel Xeon).", "r²SCAN single point (10 atoms, 540 k-points): 50 s on 4 vCPUs (AMD EPYC).", "Together these used 14 vCPU-minutes."]}}